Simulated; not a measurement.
{"formula": "La3AgZn2", "space_group": "P4/mmm", "property": "plasma frequency and Fermi velocity", "method": {"name": "r²SCAN", "program": "The DFT code and BoltzTraP2 26.3.1", "known_error": "In our tests on 28 metals, its plasma frequencies missed the measured ones by 13% in the median and were mostly too high, most of all in the magnets Fe and FeSn, at 1.7 and 2.6 times the measured."}, "notes": ["BoltzTraP2 interpolated the bands from 140 irreducible k-points. The sums over the Fermi surface are at 300 K, without spin–orbit coupling. The plasma frequency is Drude's, unscreened. All electrons are taken to have one mean free path λ, which isn't calculated. Correlations that make electrons heavier are left out.", "These are the figures of the magnetic order that is given, and can change much with that order."], "caution": "The crystal's structure or ground state is in some doubt; see the notes after the results.", "values": {"plasma_frequency_eV": 3.7, "rms_fermi_velocity_1e5_m_per_s": 3.93, "resistivity_times_mean_free_path_1e-16_ohm_m2": 16.5, "lowest_plasma_frequency_eV": 3.09, "highest_plasma_frequency_eV": 3.97, "resistivity_times_mean_free_path_along_best_axis_1e-16_ohm_m2": 15.0, "resistivity_times_mean_free_path_along_worst_axis_1e-16_ohm_m2": 20.4, "spin_polarisation_of_current_percent": -10}, "structure": {"cell": {"a": 3.789, "c": 11.225}, "sites": [["La", "1a", 0, 0, 0], ["La", "2g", 0, 0, 0.3249], ["Ag", "1d", 0.5, 0.5, 0.5], ["Zn", "2h", 0.5, 0.5, 0.1611]], "relaxed_in": "r²SCAN", "starting_structure": "a calculated one from the Alexandria database"}, "ground_state": {"method": "r²SCAN", "program": "dft", "energy_above_hull_meV_per_atom": 0, "magnetic_order": "ferromagnetic", "kind_of_order_is_decided_in_this_method": false}, "notes_on_the_results": {"notes": ["The plasma frequency is 3.97 eV in the ab plane and 3.09 along c, with a root mean square of 3.70.", "The resistivity times λ is 15.0 × 10⁻¹⁶ Ω m² in the ab plane and 20.4 along c, with a harmonic mean of 16.5.", "The mean plasma frequency is 2.48 eV for the majority spin and 2.75 eV for the minority spin, which add in squares. In these sums the two spins have 0.51 and 0.40 states per eV and atom, with root-mean-square velocities of 3.53 and 4.38 × 10⁵ m/s. With one relaxation time, the current's spin polarisation is 10%, in favour of the minority spin.", "The remaining notes are on the crystal's structure and ground state.", "The magnetic order is undecided, since the lowest states are too close to rank with confidence. DFT often gives a metal weak moments that the real one lacks, so this one's may not be real."]}, "run_times": {"this_property": ["r²SCAN single point with band energies, 3 runs (6 atoms, 588 k-points, spin-polarised): from 14 s (bands at 56 k-points) to 19 s (bands at 320 k-points) on 16 vCPUs (AMD EPYC), summing to 51 s.", "BoltzTraP2, band interpolation and Boltzmann transport, 2 runs (6 atoms): 7 s (12 bands, 56 irreducible k-points) and 8 s (13 bands, 140 irreducible k-points) on 4 vCPUs (AMD EPYC).", "Together these used 15 vCPU-minutes."]}}